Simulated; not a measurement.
{"formula": "Sr7CaMnTi7O24", "space_group": "R3m", "property": "refractive index and optical absorption", "method": {"name": "r²SCAN+U by independent particles, moved to HSE06's gap, without excitons, local fields, phonons or spin–orbit coupling", "program": "dft", "known_error": "We have no test on magnets, and in our tests on 54 other crystals with direct gaps over 1.2 eV, it missed the refractive index measured below the gap by 3% on average."}, "notes": ["In a magnet one shift for all transitions is crude, and those within an ion's own shell, which colour many such crystals, are missing.", "The onsets share the error of HSE06's gap. In our tests on 44 magnetic insulators of 3d metals, HSE06 missed the measured gap, mostly an edge of absorption, by 0.7 eV on average, and was usually too wide.", "The remaining notes are on the crystal's structure and ground state.", "In our tests on oxides, the gap in r²SCAN with a U missed measured ones by 0.5 eV on average, and was about as often too wide as too narrow.", "r²SCAN+U can choose the wrong magnetic order, or give one to a crystal that really has none."], "caution": "The crystal's structure or ground state is in some doubt; see the notes after the results.", "structure": {"cell": {"a": 11.001, "c": 13.478}, "sites": [["Sr", "3a", 0, 0, 0], ["Sr", "9b", 0.1661, 0.8339, 0.3315], ["Sr", "9b", 0.1675, 0.8325, 0.8326], ["Ca", "3a", 0, 0, 0.49], ["Mn", "3a", 0, 0, 0.2496], ["Ti", "3a", 0, 0, 0.7471], ["Ti", "9b", 0.1661, 0.8339, 0.5813], ["Ti", "9b", 0.1669, 0.8331, 0.0821], ["O", "9b", 0.0821, 0.9179, 0.1683], ["O", "9b", 0.0834, 0.9166, 0.6668], ["O", "9b", 0.2496, 0.7504, 0.5004], ["O", "9b", 0.2525, 0.7475, 1.0003], ["O", "18c", 0.0007, 0.2514, 1.0002], ["O", "18c", 0.0858, 0.4187, 0.1665]], "relaxed_in": "r²SCAN+U (U = 1.7 eV on Mn and 1.4 eV on Ti)", "starting_structure": "a calculated one from the Materials Project"}, "values": {"refractive_index_at_long_wavelengths": 2.22, "electronic_permittivity": 4.93, "refractive_index_at_589_nm": 2.31, "birefringence_at_long_wavelengths": 0.0, "birefringence_at_589_nm": 0.0, "abbe_number": 18, "onset_of_direct_absorption_at_1_per_μm_eV": 3.72, "onset_above_band_gap_eV": 0.44, "onset_of_direct_absorption_at_10_per_μm_eV": 4.06, "direct_absorption_at_589_nm_per_μm": 0, "efficiency_of_an_ideal_solar_cell_0.5_μm_thick_by_direct_absorption_percent": 0.4}, "ground_state": {"method": "r²SCAN+U", "program": "dft", "energy_above_hull_meV_per_atom": 10, "magnetic_order": "antiferromagnetic"}, "notes_on_the_results": {"notes": ["Every transition is moved up by 1.12 eV, which makes the least direct gap 3.28 eV, as in HSE06. That is also its band gap. The calculated cell, of 80 atoms, is nearly 16 copies of a smaller one, whose bands it folds together, so the least direct gap here may be an indirect gap of that smaller cell.", "The transition across r²SCAN+U's least direct gap is forbidden or nearly so: its Kane energy 2|p|²/m is under 0.01 eV. The first transition at that point whose mean Kane energy is 1 eV or more lies 0.43 eV higher.", "Direct absorption that is under 1 per μm, but can still matter in a thick piece, begins at the least direct gap of 3.28 eV.", "The polarisations' onsets lie close together: their spread, from where one reaches 1 per μm to where all do, is 0.01 eV.", "Up to 10 eV, the mean ε₂, smoothed by 0.1 eV, has peaks of 8.4 at 5.9 eV and 5.4 at 6.7 eV.", "The remaining notes are on the crystal's structure and ground state.", "In rougher runs, whose k-points may differ, another magnetic order lies only 2.0 meV per Mn above the one that is given, and has a gap in r²SCAN+U that is about 0.4 eV narrower."]}, "run_times": {"this_property": ["HSE06 single point (80 atoms, 9 k-points, spin-polarised): 3.2 min on 32 vCPUs (Intel Xeon).", "r²SCAN+U single point with independent-particle optics (80 atoms, 50 k-points, 696 bands, k·p interpolation between the k-points, spin-polarised): 8.9 min on 16 vCPUs (AMD EPYC).", "r²SCAN+U single point with independent-particle optics (80 atoms, 50 k-points, 1 k-point for the optics, 267 empty bands, spin-polarised): 8.8 min on 16 vCPUs (AMD EPYC).", "Together these used 6.4 vCPU-hours."]}}